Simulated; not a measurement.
{"step": "CCHCHCCHO* → CCHCHCCO* + H*", "face": "Rh(211)", "about": "Part of a network of reactions for the thermal atomic layer deposition of Rh on itself. The slab was cut from the crystal at rev-vdW-DF2's lattice (a = 3.811 Å), and is 8.4 Å thick, with its lowest 50% of atoms held. It has (111) terraces three atoms wide, between (100) steps. In rev-vdW-DF2's tests of this slab with Cl, CO and an adatom, a finer k-mesh than the energies' moved an energy of adsorption by up to 0.02 eV (1.3%), a wider cell (where the site was the same) by 0.006 eV (0.4%), and more held layers by 0.03 eV (1.7%), where the percentages are of those energies' mean size. The clean slab has no moment in rev-vdW-DF2, but r²SCAN+rVV10 has a magnetic state that is 2 meV an atom lower, which isn't used.", "method": "Plane-wave PAW DFT in our DFT code. rev-vdW-DF2 made the structures and vibrations, from starts that learned potentials proposed, and r²SCAN+rVV10, optB88-vdW and RPBE are single points on those structures. optB88-vdW is close kin to rev-vdW-DF2, so their agreement shows little, and RPBE has no dispersion, so it binds large fragments too weakly. A star marks what is adsorbed. Each fragment is alone in its cell on a clean face, where a film that grows is crowded and rough. Energies are electronic, with no zero-point energy unless they say so. The slab is Rh72, with its lowest 36 atoms held, in a cell of 1.07 nm² by 25 Å, with a dipole correction. Its k-mesh is 2×2 shifted for structures and 3×3 for energies, which are extrapolated from a Gaussian smearing of 0.2 eV. Each energy had a search for lower electronic states. rev-vdW-DF2's also tested for a magnet, and the other methods have spin only where it found one. Wavenumbers are with the slab held still, so by the reduced mass the stretch of a bond to one of its atoms is too low, by up to about half where that atom is much the lighter. Reactants and products are each at their lowest found, and apart, from runs that aren't among those timed here. Atoms count as bonded within 1.22 times the sum of their covalent radii plus 0.1 Å, and hollows of different stacking aren't told apart.", "search": "The learned potential PET-MAD began 18 scans and 40 guesses with the bonds half made, and refined the lowest, which it also tried at 24 other places. Another learned potential climbed from 32 copies of the lowest tops. DFT tried 2 of the lowest paths, and a lower one may exist. Moves between sites and conformers are taken to be faster than the step. One calculator jumped between all these structures, which is the likely cause of any warning on its trajectory's energy.", "known_errors": ["Against 15 barriers of small molecules on Ru, Rh, Ir and NiAl, derived from measurements (three are those of functionals that match molecular beams, one of them RPBE), the mean absolute error was 0.41 eV (46% of the mean size) in rev-vdW-DF2, 0.50 (55%) in r²SCAN+rVV10, 0.35 (39%) in optB88-vdW and 0.16 (18%) in RPBE. On average rev-vdW-DF2 put the 7 from the gas 0.56 eV (77%) too low, the 5 splittings on the surface 0.29 eV (31%) too low and the 3 recombinations 0.28 eV (22%) too high. In rev-vdW-DF2, 29 differences between them of over 0.2 eV (0.87 on average) were 58% off, and 86% had the right sign. So rev-vdW-DF2 missed our pass mark (0.2 eV and 25%, with differences under 50% off and 85% right in sign). RPBE met it. Trends between faces are barely tested. No measured case had a halogen, a precursor or a large ligand, or was on Mo or a silicide.", "A random 162 steps were searched again on PET-MAD alone, about three times as hard and from another seed. In rev-vdW-DF2 its top was over 0.1 eV lower (about 14% of a typical barrier) in 24, and that much higher in 11. Only 10 of the lower ones were converged saddles that lead to the products, and those were at most 0.5 eV lower.", "As a test of the program alone, VASP made r²SCAN+rVV10 single points on the same structures for 1099 steps of smaller fragments without spin. Its barriers differed from our DFT code's by a mean 0.004 eV (0.6% of their mean size), and by at most 0.03."], "outcome": "The top is a saddle that was converged on DFT's forces, with a negative curvature along its mode. DFT relaxations from its two sides gave the structures before and after it. Those could stop at 0.05 eV/Å, so either may be a shelf and no true minimum.", "top_above_the_reactants_eV": {"rev-vdW-DF2": 0.83, "r²SCAN+rVV10": 0.8, "optB88-vdW": 0.93, "RPBE": 1.01, "range": "0.21 eV, 24% of their mean size (0.13 eV without RPBE)"}, "reaction_energy_eV": {"rev-vdW-DF2": -0.05, "r²SCAN+rVV10": -0.04, "optB88-vdW": -0.01, "RPBE": -0.14, "range": "0.13 eV, of values near zero (0.04 eV without RPBE)", "signs": "too near zero to tell"}, "rates": {"about": "By transition-state theory, at kT/h over the highest in free energy of the top and the two sides, with no tunnelling, diffusion or count of equivalent paths. Where two fragments meet, a constant is per site, and is to be multiplied by both coverages. The adsorbate's atoms vibrate harmonically on a rigid slab, with imaginary modes and those under 50 cm⁻¹ raised to that, which understates the entropy of what is loosely bound.", "°C": [200, 300, 400], "forward": {"rev-vdW-DF2_zero_point_change_to_the_top_eV": -0.19, "rev-vdW-DF2_prefactor_over_the_top_at_300_°C_per_s": "8.5e+12", "log10_rate_constant_per_s": {"rev-vdW-DF2": [6.0, 7.3, 8.2], "r²SCAN+rVV10": [6.3, 7.5, 8.4], "optB88-vdW": [4.9, 6.4, 7.4], "RPBE": [4.0, 5.6, 6.8], "range": [2.3, 1.9, 1.6], "range_without_RPBE": [1.4, 1.1, 1.0]}}, "backward": {"rev-vdW-DF2_zero_point_change_to_the_top_eV": -0.03, "rev-vdW-DF2_prefactor_over_the_top_at_300_°C_per_s": "1.8e+12", "log10_rate_constant_per_s": {"rev-vdW-DF2": [3.2, 4.8, 5.9], "r²SCAN+rVV10": [3.6, 5.1, 6.2], "optB88-vdW": [2.5, 4.2, 5.4], "RPBE": [0.2, 2.3, 3.8], "range": [3.4, 2.8, 2.4], "range_without_RPBE": [1.1, 0.9, 0.8]}}}, "in_rev-vdW-DF2": {"apart": {"CCHCHCCHO*": "C to 3 Rh; C to 1 Rh (×3); C to 2 Rh; O to 1 Rh", "CCHCHCCO*": "C to 3 Rh; C to 1 Rh (×2); C to 2 Rh (×2)", "H*": "H to 2 Rh"}, "along_the_path": {"before": {"eV_against_the_top_on_the_structures_mesh": -0.41, "parting_C7–H8_Å": 1.12, "bonded": "C to 3 Rh; C to 1 Rh (×3); C to 2 Rh; O to 1 Rh"}, "top": {"eV_against_the_top_on_the_structures_mesh": 0.0, "parting_C7–H8_Å": 1.54, "bonded": "C to 3 Rh; C to 1 Rh (×2); C to 2 Rh (×2); H to 1 Rh; O to 1 Rh"}, "after": {"eV_against_the_top_on_the_structures_mesh": -0.56, "parting_C7–H8_Å": 3.09, "bonded": "C to 3 Rh; C to 1 Rh (×2); C to 2 Rh (×2); H to 3 Rh; O to 1 Rh"}}, "at_the_top": {"bonds_to_the_slab_Å": {"C1–Rh(s)": [1.99, 2.01, 2.02], "C2–Rh(s)": [2.18], "C4–Rh(s)": [2.25], "C6–Rh(s)": [2.03, 2.2], "C7–Rh(s)": [2.14, 2.17], "H8–Rh(s)": [1.64], "O9–Rh(s)": [2.29]}, "own_bonds_Å": {"C1–C2": 1.45, "C2–H3": 1.1, "C2–C4": 1.45, "C4–H5": 1.1, "C4–C6": 1.48, "C6–C7": 1.47, "C7–O9": 1.3}, "bader_charge_e": -1.01, "bader_charges_e": {"C1": -0.32, "C2": -0.07, "H3": 0.07, "C4": -0.08, "H5": 0.06, "C6": -0.19, "C7": 0.56, "H8": 0.01, "O9": -1.04}, "work_function_eV": {"clean": 5.15, "with_it": 4.89}, "d_band_centre_of_the_bonded_atoms_when_clean_eV": -1.8, "largest_move_of_a_slab_atom_Å": 0.27, "wavenumbers_cm-1": "744i 158 196 274 285 331 354 388 412 452 469 540 555 639 679 767 848 919 1011 1089 1130 1204 1281 1316 1801 3000 3017", "structure_Å": "C1 0.00 0.00 0.08; C2 -0.91 -0.12 1.20; H3 -0.61 -0.67 2.10; C4 -2.05 0.78 1.29; H5 -2.60 0.76 2.24; C6 -2.20 2.02 0.52; C7 -3.42 2.83 0.62; H8 -3.17 4.27 1.10; O9 -4.51 2.39 1.20; Rh(s) 0.90 -1.25 -1.21; Rh(s) -1.15 0.46 -1.51; Rh(s) 1.29 1.34 -0.61; Rh(s) -2.53 -1.09 0.13; Rh(s) -3.26 2.16 -1.40; Rh(s) -0.84 3.03 -0.61; Rh(s) -3.03 4.65 -0.48; Rh(s) -4.76 0.42 0.07"}}, "run_times": ["a search for a fragment's poses with the learned potential PET-MAD (81 atoms): 558 s on 16 vCPUs (Intel Xeon).", "a search for a step's saddles with the learned potential PET-MAD (81 atoms): 1,119 s on 16 vCPUs (AMD EPYC).", "rev-vdW-DF2 search for a saddle and its ends in our DFT code, with the learned potential PET-MAD choosing the steps (81 atoms): 592 s on 16 vCPUs (AMD EPYC).", "rev-vdW-DF2 relaxation of a slab in our DFT code (72 atoms): 34 s on 16 vCPUs (AMD EPYC).", "rev-vdW-DF2 single point on a slab in our DFT code, with a search for lower electronic states, 3 runs (72 to 81 atoms): 25 to 363 s each on 16 vCPUs (AMD EPYC).", "r²SCAN+rVV10 single point on a slab in our DFT code, with a search for lower electronic states, 2 runs (72 to 81 atoms): 122 to 299 s each on 16 vCPUs (AMD EPYC, Intel Xeon).", "optB88-vdW single point on a slab in our DFT code, with a search for lower electronic states, 2 runs (72 to 81 atoms): 38 to 130 s each on 16 vCPUs (AMD EPYC, Intel Xeon).", "RPBE single point on a slab in our DFT code, with a search for lower electronic states, 2 runs (72 to 81 atoms): 29 to 109 s each on 16 vCPUs (AMD EPYC).", "searches for saddles and their ends with a learned potential, and not DFT (81 atoms): 44 s on one shared H100.", "rev-vdW-DF2 force constants of an adsorbate by finite differences in our DFT code, 2 runs (81 atoms): 707 to 1,869 s each on 16 vCPUs (Intel Xeon)."]}